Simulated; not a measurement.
{"material": "amorphous SiO₂/largely crystalline HfO₂ with an oxide layer of 50% Eu and 50% Nb", "family": "dipole layers between amorphous silica and largely crystalline hafnia", "design": {"dopant": "Eu", "codopant": "Nb", "share": 50}, "added_cations_1e14_per_cm2": {"Eu": 3.63, "Nb": 3.63}, "method": "Learned potentials made this structure. NEP89 quenched the two films, and PET-MAD relaxed them, and then, with every mass set to 25 u, melted the middle of the stack at 5000 K, held it at 3200 K for 4.5 ps, cooled it to 1400 K in 9 ps and then to 100 K, and relaxed it. r²SCAN in VASP at 420 eV (PAW, Γ point, dipole correction) then relaxed it for up to 12 steps, towards 0.12 eV/Å. Atoms tagged 0 stayed where the potentials put them, and those tagged 2 moved as one body. A threshold shift is the vacuum step of a blank, which is the same stack with a layer of HfO₂, less this stack's. The learned potential is poor for open 4f shells, so it melted Y in place of Eu, and only the DFT relaxation tells the two apart. There Eu is trivalent, with its 4f electrons held in the core, so their levels are left out of the gap. Our DFT code has no PAW file of Eu, Gd or Yb with 4f in the core, so VASP calculated these cells. The undoped ones are our DFT code's.", "check_against_measurements": "This method missed its check: for six elements, differences between mean shifts were 0.32 V off, where 0.25 was allowed and predicting no change gives 0.44. That supports a large change's direction, and not its size. The other quantities are unchecked. No measured shift was compared for Eu. No measured shift was compared for Nb.", "limits": "There is no silicon channel, gate metal or fixed charge, and the layer was put at the interface by hand. The potentials have no explicit long-range electrostatics. PET-MAD's energies favour large dipoles more than r²SCAN's do, so it probably exaggerates differences between layers. The slab's free faces can set its gap. The melt's height is fixed by an assumed volume for each oxide, which the added thickness mostly repeats.", "note": "This is one small glass. Its step scatters from glass to glass by 0.6 to 1.2 V, depending on the layer, so only the mean of many is a prediction. A state's shares are of its weight inside VASP's PAW spheres, and another division would give other shares.", "zero_of_the_shifts": "The blank only adds HfO₂ to HfO₂, which should shift nothing, yet its vacuum step lies 0.26 ± 0.05 V from that of the stack with no layer, for an unknown cause. So the zero of these shifts is unsure by about that much, and those from the blank were mostly more negative than the measured ones. This layer's mean shift is negative from the blank and positive from the stack with no layer, so the calculation doesn't show which way it moves a threshold.", "threshold_shift_of_all_cells_V": {"mean": -0.213, "standard_error": 0.067, "cells": 127, "mean_from_the_stack_with_no_layer": 0.052}, "r2SCAN": {"vacuum_step_hafnia_less_silica_eV": -0.659, "slab_gap_eV": 3.195, "highest_filled_state_shares": {"O": 0.87, "Si": 0.0, "Hf": 0.04, "Nb": 0.0, "Eu": 0.08}, "lowest_empty_state_shares": {"O": 0.16, "Si": 0.01, "Hf": 0.03, "Nb": 0.79, "Eu": 0.01}, "threshold_shift_V": -0.764, "largest_force_left_eV_per_angstrom": 0.242, "dopants": {"Eu": {"effective_coordination_number": 5.54, "oxygen_bond_angstrom": 2.317, "share_of_its_oxygens_on_Si": 0.41, "share_of_its_oxygens_on_Hf": 0.45}, "Nb": {"effective_coordination_number": 4.5, "oxygen_bond_angstrom": 1.914, "share_of_its_oxygens_on_Si": 0.35, "share_of_its_oxygens_on_Hf": 0.35}}, "Si_O_Si_bridges": 41, "oxygens_on_one_Si": 14, "O_O_bonds": 0}, "structure_from_the_learned_potentials": {"cell_angstrom": [10.5, 10.5, 30.0], "elements": "O O Si O O O O O O Si Si O Si Si Si O O O Si O O O Si O O O Si Si O O Si O O O Si O Si O O Si O O O O O Si O Si O Si Si O O Si Si Si O O O O O Si O O O O Si Si O O O O Hf Hf O Hf O O Hf O Hf O O Hf Hf O Hf O Hf O O O O O O Hf O O O O O Hf O Hf O O Hf Hf O O Hf O O O O O O O O O Hf O O O O Hf O O Hf Hf Hf O O Hf O Hf Hf O O O O O Hf O Nb Eu O O O O O O O O O O Nb Eu O O O Eu Nb Nb O O Eu O", "tags": "100001000111110101000100000111101001000111011101100111001001000100101010111212121111222121222211111122111121212122212122121122121111222222221122111111111111111111111111", "positions_angstrom": [[5.413, 4.463, 10.433], [2.27, 1.735, 8.648], [4.449, 5.534, 6.45], [8.019, 7.15, 5.457], [8.524, 3.012, 6.682], [10.123, 5.115, 10.668], [5.318, 6.712, 5.709], [0.569, 9.319, 8.898], [6.514, 10.289, 7.948], [2.769, 0.741, 9.859], [1.571, 5.526, 13.118], [5.825, 8.617, 10.017], [0.951, 1.859, 11.811], [10.429, 10.475, 14.116], [6.81, 8.898, 8.765], [6.342, 4.984, 12.86], [5.598, 1.404, 6.085], [8.339, 9.06, 9.409], [6.651, 0.181, 6.35], [6.735, 7.722, 7.655], [9.37, 0.597, 8.101], [3.205, 1.192, 13.478], [8.494, 4.187, 7.794], [1.124, 5.967, 8.573], [9.398, 8.479, 7.148], [2.342, 7.92, 7.426], [1.857, 1.486, 7.06], [9.417, 3.732, 10.428], [3.97, 1.298, 10.832], [9.997, 6.071, 16.96], [6.088, 3.611, 13.74], [7.057, 4.287, 8.495], [9.668, 3.044, 16.456], [2.818, 5.676, 6.356], [5.484, 4.293, 8.84], [2.233, 2.876, 11.902], [4.62, 2.615, 6.582], [8.17, 0.663, 5.913], [8.886, 5.684, 7.378], [6.216, 7.901, 11.448], [3.084, 5.367, 13.622], [7.043, 6.527, 10.925], [1.88, 10.378, 6.828], [5.147, 7.629, 12.575], [10.116, 2.489, 11.169], [0.726, 6.179, 10.227], [4.791, 5.529, 8.045], [5.564, 4.623, 16.758], [7.475, 8.819, 11.99], [1.972, 9.331, 8.061], [1.638, 6.504, 7.106], [4.918, 2.902, 12.831], [0.422, 1.367, 13.294], [6.716, 4.979, 11.292], [9.27, 1.555, 6.778], [6.573, 7.714, 6.035], [10.366, 7.551, 10.518], [0.367, 1.914, 6.501], [4.869, 4.063, 5.85], [7.335, 2.691, 13.959], [4.868, 2.918, 8.184], [9.285, 6.987, 6.496], [3.149, 9.836, 9.053], [4.041, 5.063, 16.931], [9.59, 3.572, 8.822], [6.321, 9.27, 5.563], [3.669, 2.133, 12.224], [9.541, 9.507, 8.404], [1.493, 0.615, 10.904], [3.066, 2.214, 6.263], [1.749, 6.033, 11.494], [0.346, 6.641, 6.105], [5.038, 4.224, 20.467], [8.436, 4.195, 20.504], [10.146, 8.381, 20.514], [3.154, 0.649, 23.005], [3.169, 0.404, 20.776], [8.404, 9.741, 22.527], [4.841, 9.407, 20.303], [6.653, 7.336, 24.54], [10.25, 1.669, 19.354], [8.568, 2.898, 18.805], [6.77, 5.6, 20.91], [6.757, 1.753, 18.855], [10.154, 5.897, 23.017], [3.15, 4.523, 24.49], [8.408, 3.232, 24.113], [5.044, 5.666, 19.171], [4.906, 8.484, 24.111], [1.324, 5.559, 18.847], [1.406, 7.013, 22.724], [4.903, 1.768, 22.72], [4.905, 7.015, 22.722], [3.152, 9.773, 24.473], [6.607, 8.593, 16.017], [8.396, 9.492, 20.31], [8.675, 0.375, 18.75], [0.463, 4.385, 13.452], [8.415, 8.158, 18.59], [6.694, 8.311, 20.589], [10.153, 7.335, 24.539], [3.154, 5.896, 23.017], [10.081, 0.42, 20.902], [1.302, 4.394, 20.434], [9.366, 8.224, 15.469], [10.134, 3.111, 20.796], [6.653, 5.899, 23.014], [3.04, 1.396, 18.829], [10.158, 2.083, 24.533], [1.232, 0.293, 18.845], [8.404, 8.487, 24.112], [6.67, 5.822, 17.068], [8.409, 4.491, 22.534], [1.408, 1.767, 22.715], [1.4, 9.739, 22.526], [6.76, 3.072, 20.561], [6.656, 9.779, 24.483], [3.219, 8.251, 20.437], [4.91, 9.74, 22.527], [10.159, 4.525, 24.491], [1.481, 9.343, 20.272], [3.154, 2.079, 24.54], [5.271, 8.111, 18.568], [1.6, 2.775, 19.274], [4.9, 4.489, 22.534], [4.904, 3.232, 24.115], [4.656, 2.547, 19.278], [6.655, 4.526, 24.485], [10.263, 6.909, 18.999], [6.762, 6.787, 19.15], [8.512, 4.466, 17.1], [10.168, 5.702, 20.845], [8.403, 7.016, 22.722], [10.156, 0.648, 23.007], [6.654, 2.086, 24.536], [1.404, 8.483, 24.111], [6.654, 0.65, 23.008], [3.157, 7.333, 24.543], [10.154, 9.777, 24.482], [8.406, 1.767, 22.72], [8.475, 5.515, 18.946], [3.163, 5.044, 20.883], [1.407, 3.232, 24.113], [1.404, 4.488, 22.532], [2.798, 0.654, 15.22], [9.431, 3.013, 14.359], [1.253, 10.075, 15.0], [3.939, 7.778, 16.295], [7.925, 3.917, 11.037], [6.582, 0.378, 20.505], [5.531, 4.376, 15.083], [8.583, 5.061, 15.101], [0.992, 6.768, 14.115], [4.156, 10.248, 18.472], [1.327, 8.098, 18.61], [10.156, 9.434, 12.898], [9.854, 6.545, 15.078], [8.33, 9.775, 16.724], [9.061, 6.787, 13.078], [6.436, 0.299, 17.43], [2.755, 1.676, 16.729], [4.593, 6.504, 14.411], [9.22, 8.122, 11.942], [5.141, 9.156, 16.903], [6.47, 3.372, 17.366], [4.305, 10.238, 15.47], [3.227, 6.68, 18.274], [9.241, 0.492, 15.029]]}, "structure_after_r2SCAN": {"cell_angstrom": [10.5, 10.5, 30.0], "elements": "O O Si O O O O O O Si Si O Si Si Si O O O Si O O O Si O O O Si Si O O Si O O O Si O Si O O Si O O O O O Si O Si O Si Si O O Si Si Si O O O O O Si O O O O Si Si O O O O Hf Hf O Hf O O Hf O Hf O O Hf Hf O Hf O Hf O O O O O O Hf O O O O O Hf O Hf O O Hf Hf O O Hf O O O O O O O O O Hf O O O O Hf O O Hf Hf Hf O O Hf O Hf Hf O O O O O Hf O Nb Eu O O O O O O O O O O Nb Eu O O O Eu Nb Nb O O Eu O", "tags": "100001000111110101000100000111101001000111011101100111001001000100101010111212121111222121222211111122111121212122212122121122121111222222221122111111111111111111111111", "positions_angstrom": [[5.463, 4.513, 10.428], [2.27, 1.735, 8.648], [4.449, 5.534, 6.45], [8.019, 7.15, 5.457], [8.524, 3.012, 6.682], [10.374, 4.946, 10.731], [5.318, 6.712, 5.709], [0.569, 9.319, 8.898], [6.514, 10.289, 7.948], [2.833, 0.738, 9.817], [1.85, 5.52, 13.004], [5.84, 8.605, 10.02], [1.063, 1.794, 11.736], [10.696, 10.283, 13.969], [6.81, 8.898, 8.765], [6.504, 4.918, 12.845], [5.598, 1.404, 6.085], [8.339, 9.06, 9.404], [6.651, 0.181, 6.35], [6.735, 7.722, 7.655], [9.37, 0.597, 8.101], [3.412, 1.202, 13.384], [8.494, 4.187, 7.794], [1.124, 5.967, 8.573], [9.398, 8.479, 7.148], [2.342, 7.92, 7.426], [1.857, 1.486, 7.06], [9.501, 3.681, 10.433], [4.061, 1.302, 10.72], [10.3, 5.749, 16.776], [6.3, 3.428, 13.566], [7.057, 4.287, 8.495], [9.895, 2.762, 16.262], [2.818, 5.676, 6.356], [5.484, 4.293, 8.84], [2.322, 2.842, 11.806], [4.62, 2.615, 6.582], [8.17, 0.663, 5.913], [8.886, 5.684, 7.378], [6.259, 7.891, 11.45], [3.335, 5.126, 13.429], [7.145, 6.543, 10.904], [1.88, 10.378, 6.828], [5.205, 7.518, 12.55], [10.162, 2.416, 11.206], [0.81, 6.127, 10.211], [4.791, 5.529, 8.045], [5.843, 4.334, 16.645], [7.51, 8.797, 12.016], [1.972, 9.331, 8.061], [1.638, 6.504, 7.106], [5.107, 2.864, 12.604], [0.664, 1.224, 13.212], [6.799, 4.994, 11.258], [9.27, 1.555, 6.778], [6.573, 7.714, 6.035], [10.333, 7.423, 10.39], [0.367, 1.914, 6.501], [4.869, 4.063, 5.85], [7.537, 2.466, 13.595], [4.868, 2.918, 8.184], [9.285, 6.987, 6.496], [3.149, 9.836, 9.053], [4.335, 4.882, 16.675], [9.59, 3.572, 8.822], [6.321, 9.27, 5.563], [3.797, 2.138, 12.115], [9.541, 9.507, 8.404], [1.57, 0.555, 10.84], [3.066, 2.214, 6.263], [1.928, 6.07, 11.396], [0.346, 6.641, 6.105], [5.371, 3.849, 20.259], [8.767, 3.812, 20.295], [10.447, 7.984, 20.343], [3.487, 0.218, 22.785], [3.478, 0.012, 20.598], [8.736, 9.31, 22.306], [5.18, 9.028, 20.121], [6.985, 6.905, 24.32], [10.567, 1.293, 19.187], [8.894, 2.528, 18.626], [7.093, 5.209, 20.705], [7.092, 1.416, 18.694], [10.486, 5.466, 22.796], [3.482, 4.092, 24.27], [8.74, 2.801, 23.893], [5.417, 5.244, 18.918], [5.238, 8.053, 23.89], [1.592, 5.192, 18.659], [1.738, 6.582, 22.504], [5.235, 1.337, 22.499], [5.237, 6.584, 22.502], [3.484, 9.342, 24.253], [6.861, 8.246, 15.819], [8.712, 9.096, 20.127], [8.966, 0.019, 18.606], [0.627, 4.51, 13.472], [8.723, 7.789, 18.428], [7.017, 7.922, 20.418], [10.485, 6.904, 24.319], [3.486, 5.465, 22.796], [10.429, 0.003, 20.699], [1.623, 4.016, 20.228], [9.716, 7.925, 15.276], [10.46, 2.724, 20.6], [6.986, 5.468, 22.793], [3.352, 1.031, 18.707], [10.49, 1.652, 24.313], [1.552, -0.07, 18.679], [8.736, 8.056, 23.891], [6.976, 5.529, 16.874], [8.741, 4.06, 22.313], [1.74, 1.336, 22.494], [1.732, 9.308, 22.306], [7.087, 2.696, 20.371], [6.989, 9.348, 24.262], [3.534, 7.89, 20.211], [5.242, 9.309, 22.307], [10.491, 4.094, 24.27], [1.77, 8.973, 20.091], [3.486, 1.648, 24.32], [5.627, 7.777, 18.392], [1.914, 2.401, 19.09], [5.232, 4.058, 22.314], [5.236, 2.801, 23.894], [4.954, 2.177, 19.136], [6.987, 4.095, 24.264], [10.557, 6.542, 18.828], [7.08, 6.431, 18.968], [8.799, 4.21, 16.908], [10.48, 5.293, 20.652], [8.735, 6.585, 22.502], [10.488, 0.217, 22.786], [6.986, 1.654, 24.316], [1.737, 8.052, 23.891], [6.986, 0.219, 22.788], [3.489, 6.902, 24.322], [10.486, 9.346, 24.261], [8.738, 1.336, 22.5], [8.784, 5.168, 18.766], [3.493, 4.687, 20.645], [1.739, 2.8, 23.892], [1.737, 4.056, 22.311], [3.108, 0.422, 15.063], [9.62, 2.791, 14.146], [1.526, 9.863, 14.816], [4.101, 7.583, 16.2], [8.009, 3.944, 10.98], [6.89, -0.016, 20.315], [5.802, 3.996, 14.992], [8.802, 4.8, 14.942], [1.385, 6.791, 13.977], [4.473, 9.904, 18.324], [1.582, 7.761, 18.435], [10.372, 9.302, 12.717], [10.215, 6.225, 14.857], [8.63, 9.451, 16.539], [9.218, 6.641, 12.977], [6.712, 0.034, 17.229], [3.11, 1.364, 16.638], [4.832, 6.261, 14.414], [9.258, 8.033, 11.87], [5.41, 8.904, 16.728], [6.741, 3.092, 17.287], [4.627, 9.953, 15.18], [3.506, 6.396, 18.178], [9.478, 0.258, 14.861]]}, "run_times": ["melt and quench of 2 cells with the learned potential PET-MAD, 64 runs (168 atoms): 2,501 to 6,194 s each on 4 vCPUs (AMD EPYC, Intel Xeon).", "r²SCAN relaxation in VASP, 128 runs (168 atoms): 1,434 to 18,487 s each on 16 vCPUs (AMD EPYC, Intel Xeon).", "HSE06 single point in VASP, 4 runs (168 atoms): 1,682 to 2,807 s each on 16 vCPUs (AMD EPYC, Intel Xeon)."]}